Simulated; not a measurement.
{"formula": "K2ZrSi3O9", "space_group": "P6_3/m", "property": "point defect", "of": {"defect": "Nb on Zr's site"}, "method": {"name": "r²SCAN supercell at one k-point, searched from several starting structures in PBEsol, relaxed in VASP, given its energies by single points in our DFT code, corrected for its size, and set against HSE06's band edges", "program": "VASP 6.6.1 for the supercells' structures, with our DFT code for their energies, our DFT code for the band edges and the permittivity, and pydefect 0.10.1 for the correction", "known_error": "Twenty donors' levels were 0.15 eV from measured ones on average, but the seven deeper than 0.1 eV were 0.4 off and the worst 1.4; formation energies were 0.5 eV off for Schottky and Frenkel pairs, nearly all in halides, and a like calculation of neutral oxygen vacancies was 0.8 eV off. All those tests but the oxygen vacancies' had VASP's energies for the supercells, and not our DFT code's. The cells weren't relaxed again in our DFT code, which would usually change the energies only slightly. A capture's relaxation and emission peak are more sensitive to that."}, "notes": ["Charges from +1 to −3 were calculated, in a supercell of 90 atoms whose images lie 10.2 Å apart. There, at one mean-value k-point, away from Γ, VASP relaxed 19 defect structures with PBEsol, and then, with r²SCAN, the best at each charge that the defect held. A relaxation stops, often at its first step in the second functional, once it is predicted to gain under 4 meV more in the first or 8 meV in the second, and that gain is counted. One that runs out of steps may have up to 50 meV left. The size correction (after Kumagai and Oba) uses a static permittivity of 8.8 to 9.4 by axis.", "Where Nb has a partly filled d or f shell, its levels are less sure, since r²SCAN misplaces such a shell.", "Each charge's spin was chosen at a k-point that splits degenerate levels, and in PBEsol unless another came close there, so a higher one may be the true one. Only the nearest neighbours are listed, so longer bonds may be left out. HSE06 often makes so wide a gap too narrow, by a few tenths of an eV or, in the widest, by over 2 eV, so levels may lie further from one edge or both than is given, and one just inside the true gap may be missed. The edges' error also passes into the formation energies of charged states, and of those with a shallow or localised carrier.", "The remaining notes are on the crystal's structure and ground state.", "The gap in r²SCAN is typically 20 to 30% too narrow, by our tests."], "caution": "Some of these results are doubtful; see the notes after them.", "values": {"host_band_gap_eV": 6.68, "stable_charges": [1, 0, -1], "transition_levels": [{"charges": "+1/0", "above_valence_band_eV": 4.5, "below_conduction_band_eV": 2.18}, {"charges": "0/-1", "above_valence_band_eV": 5.71, "below_conduction_band_eV": 0.97}], "formation_energy_with_fermi_level_at_valence_band_top_eV": {"+1": -4.34, "0": 0.16, "-1": 5.87, "-2": 12.84}, "formation_energy_with_fermi_level_in_mid_gap_eV": -1.0, "growth_for_these_energies": {"favours_the_defect": "most", "chemical_potentials_from_elements_at_0_K_eV": {"Nb": -0.6, "Zr": -3.95}, "in_equilibrium_with": ["solid Nb₅Si₃ from the Materials Project", "solid K₂Si₂O₅ from the Materials Project", "solid K₄Nb₂Si₈O₂₃ from the Materials Project", "solid KNbSi₂O₇ from the Materials Project"]}, "unpaired_electrons": {"+1": 0, "0": 1, "-1": 2}, "capture_of_a_carrier": {"charge_before": 0, "captures": "hole", "zero_phonon_line_eV": 4.49, "relaxation_energy_eV": 1.13, "mean_phonon_energy_meV": 102, "huang_rhys_factor": 11.1, "classical_barrier_to_nonradiative_capture_eV": 2.51, "emission_peak_if_radiative_eV": 3.37, "emission_width_at_300_K_eV": 0.81}}, "structure": {"cell": {"a": 6.927, "c": 10.242}, "sites": [["K", "4f", "1/3", "2/3", 0.0547], ["Zr", "2b", 0, 0, 0], ["Si", "6h", 0.3859, 0.1241, 0.25], ["O", "6h", 0.4841, 0.3949, 0.25], ["O", "12i", 0.0161, 0.7611, 0.6167]], "relaxed_in": "r²SCAN", "starting_structure": "a measured one from the Crystallography Open Database"}, "ground_state": {"method": "r²SCAN", "program": "our DFT code", "energy_above_hull_meV_per_atom": 0, "magnetic_order": "none"}, "notes_on_the_results": {"notes": ["Aligned by the mean electrostatic potential, HSE06's valence-band top lies 0.81 eV below r²SCAN's, and its conduction-band bottom 0.24 eV above r²SCAN's, whose gap is 5.63 eV with the supercell's settings. Unless it is said below, a deep level stays put while those edges move, so its depth changes by that edge's shift.", "The formation energies and levels are from single points in our DFT code with r²SCAN, at the same k-point, on the structures that VASP relaxed: the perfect cell's and the defect's at charges of +1, 0, −1, −2 and −3. The elements' energies are our DFT code's too, as the chemical potentials are. The structures, the spins, the orbitals that decide which states count and the relaxation that follows a capture are VASP's. So are r²SCAN's own gap and band edges above, and the energy by which the perfect crystal traps a carrier, which therefore compares only roughly with the energies here.", "At a charge of +1, it has 6 O at 2.00 Å, where Zr had 6 O at 2.09 Å. At a charge of 0, with one unpaired electron and 91% of the atoms' spin on one Nb, it has 6 O at 2.03 to 2.09 Å, where Zr had 6 O at 2.09 Å. At a charge of −1, with two unpaired electrons and 95% of the atoms' spin on one Nb, it has 6 O at 2.15 to 2.21 Å, where Zr had 6 O at 2.09 Å.", "At a charge of 0 the defect can capture a hole from the valence-band top, which frees 4.49 eV. The atoms then move, by 2.1 amu^½ Å in mass-weighted distance, and give 1.13 eV to phonons, so the emission peaks at 3.37 eV. Of that relaxation, 0.44 eV is the correction for the cell's size, mostly for the ions' polarisation beyond it. The motion and its forces are only those within the cell. By the forces that set off that motion, the phonons' mean energy is 102 meV, and so the Huang–Rhys factor is 11. That makes the band 0.80 eV wide at half its height in the cold, and 0.81 eV at 300 K. The two states' parabolas cross 2.5 eV up, which is the classical barrier to capture without light. Any error in HSE06's gap passes into these energies. Stiff modes rule the phonons' mean energy, so the Huang–Rhys factor is a lower bound. This isn't the light of a transition within Nb's own d or f shells, which wasn't calculated. The hole is taken from its band's edge, though by this method it first traps itself in this crystal, by 0.95 eV, which would lower the zero-phonon line by as much. In our tests in GaN, this method's emission peaks were 0.15 to 0.9 eV too low.", "With the Fermi level at the valence-band top, the formation energy is 21.95 eV at a charge of −3. By these runs that charge is never stable, and in a larger cell the defect may not keep it.", "O₂ is taken as no richer than at 1000 K and 1 bar, and all else is at 0 K. With the Fermi level less than 4.34 eV above the valence-band top, or less than 0.81 eV below the conduction-band bottom, its energy is below zero, so it would form until it had pushed the Fermi level back."]}, "run_times": {"this_property": ["Our DFT code, r²SCAN single point (30 atoms, 48 k-points): 14 s on 4 vCPUs (Intel Xeon 6975P-C).", "Our DFT code, HSE06 single point with band energies (30 atoms, 18 k-points, bands at 1 k-point): 97 s on 16 vCPUs (Intel Xeon).", "Our DFT code, r²SCAN single point with band energies (30 atoms, 75 k-points, bands at 4 k-points): 9 s on 16 vCPUs (Intel Xeon).", "Our DFT code, r²SCAN DFPT Γ-point phonons, permittivity and Born charges with their ground state (30 atoms, 48 k-points, further k-points of its own for the field's response): 2.6 min on 16 vCPUs (Intel Xeon).", "pydefect, finite-size charge corrections, 23 runs: 2 to 4 s each on 4 vCPUs, summing to 53 s.", "Our DFT code, r²SCAN single point, 6 runs (90 atoms, 1 k-point): from 22 s to 4.2 min (spin-polarised, charged cell) on 4 vCPUs (Intel Xeon), summing to 13 min.", "Its runs, timed or not, include those on the perfect crystal, and any on an element, but not those behind its hull of competing phases."]}}